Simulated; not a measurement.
{"formula": "Hf2Mn3Al", "space_group": "R-3m", "property": "Bader charges", "method": {"name": "r²SCAN, with Bader's analysis of the density", "program": "our DFT code", "known_error": "In our tests on over 100 crystals, our DFT code's and VASP's mean charges of an element differed by 0.01 e in the median, and by about 0.3 e at most, in perchlorates, where our DFT code's match a calculation with all the electrons."}, "notes": ["A Bader charge is not an oxidation state: in a salt it's usually smaller, and in an alloy it also counts how the atoms share the space.", "Our own script averages the atoms' charges, and gives any maximum of the density on a bond between two like atoms of a non-metal or metalloid to those atoms.", "Electrons between the atoms, as in an electride, count as an atom's unless the density has a maximum there.", "The values leave out spin–orbit coupling.", "The remaining notes are on the crystal's structure and ground state.", "r²SCAN can give a metal moments that are too large, or that the real one lacks, and can choose the wrong order.", "r²SCAN's large moments on Mn made several metals' volumes over 5% too large in our tests."], "caution": "The crystal's structure or ground state is in some doubt; see the notes after the results.", "values": {"mean_charges_e": {"Hf": 1.08, "Mn": -0.78, "Al": 0.16}, "mean_basin_volumes_Å3": {"Hf": 16.4, "Mn": 17.1, "Al": 13.8}}, "structure": {"cell": {"a": 5.161, "c": 12.721}, "sites": [["Hf", "6c", 0, 0, 0.379], ["Mn", "9d", 0.5, 0, 0.5], ["Al", "3a", 0, 0, 0]], "relaxed_in": "r²SCAN", "starting_structure": "a calculated one from the Alexandria database"}, "ground_state": {"method": "r²SCAN", "program": "our DFT code", "energy_above_hull_meV_per_atom": 14, "magnetic_order": "antiferromagnetic"}, "notes_on_the_results": {"notes": ["The remaining notes are on the crystal's structure and ground state.", "Another structure of this formula, one from OQMD in space group P6_3/mmc, lies 12 meV per atom below the crystal.", "A non-collinear magnetic order, of which none was calculated, is likely to be lower.", "In its magnetic order, a distortion strains the crystal by up to 2.1% and shifts atoms by up to 0.02 Å, which is averaged out in the structure that is given."]}, "run_times": {"this_property": ["Our DFT code, r²SCAN single point with Bader charges (12 atoms, 480 k-points, spin-polarised): 56 s on 16 vCPUs (AMD EPYC)."]}}